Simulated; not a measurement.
{"formula": "Mn9Te8", "space_group": "P1", "property": "refractive index and optical absorption", "method": {"name": "r²SCAN+rVV10 by independent particles, moved to HSE06's gap, without excitons, local fields, phonons or spin–orbit coupling", "program": "dft", "known_error": "We have no test on magnets, and in our tests on 54 other crystals with direct gaps over 1.2 eV, it missed the refractive index measured below the gap by 3% on average."}, "notes": ["In a magnet one shift for all transitions is crude, and those within an ion's own shell, which colour many such crystals, are missing. If p, d or f levels of Te form a band edge, spin–orbit coupling mixes them, which can brighten a weak or forbidden transition, though not one that parity forbids, and can shrink the spread between polarisations.", "HSE06 can hold up moments and open a false gap in a compound that is really a metal, as many with one d electron or a mixed valence are.", "The onsets share the error of HSE06's gap. In our tests on eight chalcogenides of divalent manganese, HSE06 missed the measured gap by 0.3 eV on average, and was about 1 eV too narrow in the one oxide.", "The remaining notes are on the crystal's structure and ground state.", "r²SCAN+rVV10 can choose the wrong magnetic order, or give one to a crystal that really has none."], "caution": "The crystal's structure or ground state is in some doubt; see the notes after the results.", "structure": {"cell": {"a": 7.344, "b": 7.672, "c": 8.033, "alpha": 74.57, "beta": 73.95, "gamma": 87.57}, "sites": [["Mn", "1a", 0, 0, 0], ["Mn", "1a", -0.0071, 0.9965, 0.5018], ["Mn", "1a", 0.3988, 0.8366, 0.192], ["Mn", "1a", 0.6258, 0.2386, 0.0357], ["Mn", "1a", 0.6326, 0.2327, 0.5319], ["Mn", "1a", 0.6766, 0.9033, 0.8108], ["Mn", "1a", 0.6655, 0.9027, 0.4218], ["Mn", "1a", 0.7631, 0.6067, 0.1466], ["Mn", "1a", 0.7702, 0.6025, 0.6658], ["Te", "1a", 0.027, 0.7352, 0.8135], ["Te", "1a", 0.0206, 0.7267, 0.31], ["Te", "1a", 0.3772, 0.1127, 0.8798], ["Te", "1a", 0.3714, 0.1104, 0.3775], ["Te", "1a", 0.4776, 0.5775, 0.9802], ["Te", "1a", 0.4902, 0.575, 0.484], ["Te", "1a", 0.9114, 0.2618, 0.7091], ["Te", "1a", 0.9099, 0.2607, 0.2037]], "relaxed_in": "r²SCAN+rVV10", "starting_structure": "a guess, made by putting other elements into another crystal's structure, and relaxing or resizing it with learned potentials"}, "values": {"refractive_index_at_long_wavelengths": 4.43, "electronic_permittivity": 19.6, "refractive_index_at_589_nm": 3.54, "refractive_index_at_589_nm_by_polarisation": {"at 41° from a": 3.4, "at 4° from c": 3.56, "at 38° from b": 3.64}, "birefringence_at_long_wavelengths": 1.674, "birefringence_at_589_nm": 0.242, "abbe_number": null, "onset_of_direct_absorption_at_1_per_μm_eV": 0.4, "onset_above_band_gap_eV": 0.05, "onset_of_direct_absorption_at_10_per_μm_eV": 0.47, "direct_absorption_at_589_nm_per_μm": 35, "efficiency_of_an_ideal_solar_cell_0.5_μm_thick_by_direct_absorption_percent": 7.5}, "ground_state": {"method": "r²SCAN+rVV10", "program": "dft", "energy_above_hull_meV_per_atom": 120, "magnetic_order": "antiferromagnetic"}, "notes_on_the_results": {"notes": ["Every transition is moved up by 0.20 eV, which makes the least direct gap 0.40 eV, as in HSE06. The band gap in HSE06 is 0.36 eV, and without phonons nothing is absorbed between the two.", "The transition across r²SCAN+rVV10's least direct gap is weak: its Kane energy 2|p|²/m is 0.52 eV, as a mean over polarisations. The first transition at that point whose mean Kane energy is 1 eV or more lies 2.38 eV higher. But absorption is strong just above that gap, so the transition across the least direct gap doesn't describe the edge.", "Some polarisation reaches 1 per μm at 0.40 eV, and at 0.77 eV all of them do, a spread of 0.36 eV. The first polarisation lies at 6° from c and the last nearly perpendicular to the bc plane, 88° apart.", "Up to 7 eV, the mean ε₂, smoothed by 0.1 eV, has peaks of 13 at 0.5 eV and 12 at 2.1 eV.", "Light of 589 nm lies above the direct gap, so the index there is the real part of a complex one, which we haven't tested and which can change fast with the wavelength. The mean index doesn't rise from 656 nm to 486, where it is 3.85 and 3.19, so it has no Abbe number.", "Sunlight (AM1.5G) offers 67.6 mA/cm² above the band gap of 0.36 eV, of which a film 500 nm thick on a mirror, with no reflection at its front, absorbs 66.8. With only the radiative loss of a perfect absorber with that gap, a film's efficiency would be 7.5%.", "The remaining notes are on the crystal's structure and ground state.", "The crystal's relaxation moved far from the starting structure.", "The ground state's band edges weren't searched for again with spin–orbit coupling, so its gap with that may be too wide.", "Calculated moments can open a gap as narrow as this crystal's in one that is really a metal, as r²SCAN's do in TaSe₂, though a real gap may also be wider."]}, "run_times": {"this_property": ["HSE06 single point with band energies, 3 runs (34 atoms, 8 k-points, spin-polarised): from 3.2 min (bands at 6 k-points) to 3.6 min (bands at 7 k-points) on 32 vCPUs (AMD EPYC), summing to 10 min.", "PBEsol+U single point, 2 runs (34 atoms, 4 k-points, spin-polarised): 19 to 21 s each on 4 vCPUs (AMD EPYC).", "PBEsol+U search for the lowest filling of the orbitals (34 atoms, 4 k-points, spin-polarised, light settings): 57 s on 4 vCPUs (AMD EPYC).", "r²SCAN+rVV10 single point with independent-particle optics (34 atoms, 120 k-points, 506 bands, k·p interpolation between the k-points, spin-polarised): 11 min on 32 vCPUs (AMD EPYC).", "r²SCAN+rVV10 single point with independent-particle optics (34 atoms, 120 k-points, 1 k-point for the optics, 132 empty bands, spin-polarised): 81 min on 16 vCPUs (AMD EPYC).", "Together these used 33 vCPU-hours."]}}